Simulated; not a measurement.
{"series": "Permittivity and gap: anatase TiO₂ with 1 M for Ti and 2 Sb for Ti in 16 formula units, in the lowest arrangement found, stress-free", "what_changes": "M", "about": "These values are gathered from the members' own records, and the series may have further members that aren't given here. A pair of members is compared in the methods that have both. The methods disagree on it if two put it in opposite orders, each by more than any stated margin, and it's otherwise too close to tell if one is within that margin. Signs are counted likewise. A percentage is null where the mean size is within the margin. Agreement between methods doesn't show that they're right.", "quantities": [{"quantity": "1000 over the mean static permittivity", "methods_and_checks": ["DFT in VASP at 0 K, in small ordered cells, from structures that the learned potential PET-MAD proposed. Each functional has its own relaxations. A ferroelectric cell's permittivity is that of one frozen domain. So a dopant or strain that makes it more polar can lower it here, and yet raise it at room temperature, by bringing the Curie point nearer. No such permittivity has a check against measurements. Of the checks against measurements that bear on such cells, r²SCAN+rVV10 passed 1 and missed 3, as the members' records say. It missed the check of changes with doping and alloying. A doped cell is one arrangement in one shape of cell, either of which can decide the sign of a change."], "members": [{"member": "Be", "note": "By formal charges, its ions' shifts give a polarisation in µC/cm² of 7.9 in r²SCAN+rVV10, 7.8 in PBEsol and 7.7 in the LDA. Its own record lists a doubt.", "r²SCAN+rVV10": 27.1, "PBEsol": 24.3, "LDA": 29.5}, {"member": "Mg", "note": "By formal charges, its ions' shifts give a polarisation in µC/cm² of 1.5 in r²SCAN+rVV10, 1.7 in PBEsol and 1.6 in the LDA.", "r²SCAN+rVV10": 26.7, "PBEsol": 24.1, "LDA": 28.9}, {"member": "Zn", "note": "By formal charges, its ions' shifts give a polarisation in µC/cm² of 1.7 in r²SCAN+rVV10, 1.8 in PBEsol and 1.7 in the LDA.", "r²SCAN+rVV10": 26.4, "PBEsol": 24.0, "LDA": 28.6}], "agreement": {"margin": 0.4, "all methods": {"on_each_member's_sign": {"agree": 3, "disagree": 0}, "on_each_pair's_order": {"agree": 0, "disagree": 0, "too_close_to_tell": 3}}, "PBEsol against r²SCAN+rVV10": {"on_each_member's_sign": {"agree": 3, "disagree": 0}, "on_each_pair's_order": {"agree": 0, "disagree": 0, "too_close_to_tell": 3}, "mean_difference": -2.6, "mean_absolute_difference_as_percent_of_the_mean_size": 9.7, "mean_absolute_difference_in_changes_between_members_as_percent_of_their_mean_size": 57.1}, "LDA against r²SCAN+rVV10": {"on_each_member's_sign": {"agree": 3, "disagree": 0}, "on_each_pair's_order": {"agree": 1, "disagree": 0, "too_close_to_tell": 2}, "mean_difference": 2.27, "mean_absolute_difference_as_percent_of_the_mean_size": 8.5, "mean_absolute_difference_in_changes_between_members_as_percent_of_their_mean_size": 28.6}}}, {"quantity": "the permittivity between fields of ±1 MV/cm along the most polarisable axis", "methods_and_checks": ["DFT in VASP at 0 K, in small ordered cells, from structures that the learned potential PET-MAD proposed. Each functional has its own relaxations. Of the checks against measurements that bear on such cells, r²SCAN+rVV10 passed none and missed 1, as the members' records say. A doped cell is one arrangement in one shape of cell, either of which can decide the sign of a change."], "members": [{"member": "Be", "note": "Its own record lists a doubt.", "r²SCAN+rVV10": 48.6, "PBEsol": 55.0, "LDA": 43.3}, {"member": "Mg", "r²SCAN+rVV10": 44.3, "PBEsol": 49.3, "LDA": 40.6}, {"member": "Zn", "r²SCAN+rVV10": 44.8, "PBEsol": 49.5, "LDA": 40.8}], "agreement": {"margin": 1.3, "all methods": {"on_each_member's_sign": {"agree": 3, "disagree": 0}, "on_each_pair's_order": {"agree": 2, "disagree": 0, "too_close_to_tell": 1}}, "PBEsol against r²SCAN+rVV10": {"on_each_member's_sign": {"agree": 3, "disagree": 0}, "on_each_pair's_order": {"agree": 2, "disagree": 0, "too_close_to_tell": 1}, "mean_difference": 5.37, "mean_absolute_difference_as_percent_of_the_mean_size": 11.7, "mean_absolute_difference_in_changes_between_members_as_percent_of_their_mean_size": 39.5}, "LDA against r²SCAN+rVV10": {"on_each_member's_sign": {"agree": 3, "disagree": 0}, "on_each_pair's_order": {"agree": 2, "disagree": 0, "too_close_to_tell": 1}, "mean_difference": -4.33, "mean_absolute_difference_as_percent_of_the_mean_size": 9.4, "mean_absolute_difference_in_changes_between_members_as_percent_of_their_mean_size": 37.2}}}, {"quantity": "the gap, in eV", "methods_and_checks": ["DFT in VASP at 0 K, in small ordered cells, from structures that the learned potential PET-MAD proposed. Each functional has its own relaxations, but for the hybrids and any G₀W₀, which are on the r²SCAN+rVV10 structures. Of the checks against measurements that bear on such cells, HSE06 passed 1 and missed none, as the members' records say. A doped cell is one arrangement in one shape of cell, either of which can decide the sign of a change."], "members": [{"member": "Be", "note": "Its own record lists a doubt.", "r²SCAN+rVV10": 2.75, "PBEsol": 2.36, "LDA": 2.34, "HSE06": 3.93, "dielectric-dependent hybrid": 3.91}, {"member": "Mg", "r²SCAN+rVV10": 2.75, "PBEsol": 2.36, "LDA": 2.35, "HSE06": 3.94, "dielectric-dependent hybrid": 3.91}, {"member": "Zn", "r²SCAN+rVV10": 2.57, "PBEsol": 2.19, "LDA": 2.13, "HSE06": 3.81, "dielectric-dependent hybrid": 3.75}], "agreement": {"margin": 0.02, "all methods": {"on_each_member's_sign": {"agree": 3, "disagree": 0}, "on_each_pair's_order": {"agree": 2, "disagree": 0, "too_close_to_tell": 1}}, "PBEsol against r²SCAN+rVV10": {"on_each_member's_sign": {"agree": 3, "disagree": 0}, "on_each_pair's_order": {"agree": 2, "disagree": 0, "too_close_to_tell": 1}, "mean_difference": -0.387, "mean_absolute_difference_as_percent_of_the_mean_size": 14.4, "mean_absolute_difference_in_changes_between_members_as_percent_of_their_mean_size": 5.6}, "LDA against r²SCAN+rVV10": {"on_each_member's_sign": {"agree": 3, "disagree": 0}, "on_each_pair's_order": {"agree": 2, "disagree": 0, "too_close_to_tell": 1}, "mean_difference": -0.417, "mean_absolute_difference_as_percent_of_the_mean_size": 15.5, "mean_absolute_difference_in_changes_between_members_as_percent_of_their_mean_size": 22.2}, "HSE06 against r²SCAN+rVV10": {"on_each_member's_sign": {"agree": 3, "disagree": 0}, "on_each_pair's_order": {"agree": 2, "disagree": 0, "too_close_to_tell": 1}, "mean_difference": 1.2, "mean_absolute_difference_as_percent_of_the_mean_size": 44.7, "mean_absolute_difference_in_changes_between_members_as_percent_of_their_mean_size": 33.3}, "dielectric-dependent hybrid against r²SCAN+rVV10": {"on_each_member's_sign": {"agree": 3, "disagree": 0}, "on_each_pair's_order": {"agree": 2, "disagree": 0, "too_close_to_tell": 1}, "mean_difference": 1.17, "mean_absolute_difference_as_percent_of_the_mean_size": 43.4, "mean_absolute_difference_in_changes_between_members_as_percent_of_their_mean_size": 11.1}}}]}